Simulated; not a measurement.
{"formula": "Ce3Sn", "space_group": "Pm-3m", "property": "orbital make-up of the electronic states", "method": {"name": "r²SCAN, with Löwdin's projections of the states", "program": "our DFT code", "known_error": "In our tests on 61 crystals, our DFT code and VASP agreed within 0.05 eV on a centre and 1 point on a share nine times in ten, but another choice of orbitals often changes a share by 10 to 60% of itself, and typically moves a centre by 0.1 eV, or by 0.3 for an early metal's d and 0.7 for a metal's p."}, "notes": ["Our DFT code projects the states on free atoms' orbitals, made orthogonal by Löwdin's method, and our own script averages over energy, so counts and shares are approximate.", "A shell's centre is the mean energy of the middle 80% of its filled states, over all its element's atoms, and its marks are the means around their 10% and 90% points. Its count includes its share of the bonds, so a formally empty shell has one too.", "Energies are from the Fermi level, and states are counted down to −12 eV, or −17 for Ce 5d, Sn 5s and Sn 5p. A shell may have gaps between its marks, so its centre is a mean and needn't be a level. Weight in a distant band can pull a mark far out, and the centre too.", "Densities of states are of both spins, and are converged to about 5%, except beside narrow peaks and in dips. Those at the Fermi level are averaged over about 0.1 eV, so beside a steep edge they take in its tail.", "The rest of the states lies in shells that aren't named, such as most elements' outer s, or in no orbital, as between the atoms. Most metals' empty p shells aren't projected on, so their neighbours' counts and shares take in part of that weight.", "The d shell of Ce is wide enough to take in part of the neighbours' states, so its weight in the filled states and at the Fermi level can be too high.", "These states are calculated without spin–orbit coupling, which would split Ce 4f and Sn 5p.", "The remaining notes are on the crystal's structure and ground state.", "r²SCAN leaves the 4f electron of trivalent Ce at the Fermi level, which can make an insulator a metal. A partly filled 4f shell has several states in r²SCAN, and a calculation can end in one that is up to 0.1 eV per atom above the lowest.", "r²SCAN can give a metal moments that are too large, or that the real one lacks, and can choose the wrong order."], "structure": {"cell": {"a": 4.874}, "sites": [["Ce", "3c", 0, 0.5, 0.5], ["Sn", "1a", 0, 0, 0]], "relaxed_in": "r²SCAN", "starting_structure": "a measured one from the Crystallography Open Database"}, "values": {"filled_shells": {"Ce 5d": {"electrons_per_atom": 2.3, "centre_eV": -1.5, "lower_mark_eV": -3.9, "upper_mark_eV": -0.3}, "Ce 4f": {"electrons_per_atom": 1.2, "centre_eV": -0.42, "lower_mark_eV": -1.3, "upper_mark_eV": -0.1}, "Sn 5s": {"electrons_per_atom": 1.3, "centre_eV": -7.27, "lower_mark_eV": -7.6, "upper_mark_eV": -6.7}, "Sn 5p": {"electrons_per_atom": 2.8, "centre_eV": -2.0, "lower_mark_eV": -2.9, "upper_mark_eV": -1.1}}, "states_at_the_fermi_level_per_eV_per_atom": 1.44, "mean_states_per_eV_per_atom_in_ranges_from_the_fermi_level": {"−1.5 to 0 eV": 1.28, "−0.3 to 0 eV": 1.55, "0 to 0.3 eV": 1.78, "0 to 1.5 eV": 5.09}, "shares_at_the_fermi_level_percent": {"Ce 4f": 58, "Ce 5d": 37, "Sn 5p": 2, "the rest": 3}, "states_at_the_fermi_level_per_eV_per_atom_of_its_element": {"Ce 5d": 0.7, "Ce 4f": 1.11, "Sn 5s": 0.007, "Sn 5p": 0.11}}, "ground_state": {"method": "r²SCAN", "program": "our DFT code", "energy_above_hull_meV_per_atom": 0, "magnetic_order": "ferromagnetic"}, "notes_on_the_results": {"notes": ["Within 1.5 eV of the Fermi level the density of states, per eV and atom and averaged over about 0.1 eV, is highest (8.45) at +1.35 eV. Within 1.5 eV of the Fermi level it is lowest (0.86) at −1.15 eV."]}, "run_times": {"this_property": ["Our DFT code, r²SCAN single point with density of states (4 atoms, 7×7×7 k-mesh, 14×14×14 k-mesh for the density of states, spin-polarised): 25 s on 4 vCPUs (AMD EPYC)."]}}